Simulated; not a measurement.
{"formula": "Fe2PtCu", "space_group": "I4/mmm", "property": "optical response and colour of a metal", "method": {"name": "r²SCAN", "program": "dft", "known_error": "In our tests on 21 metals, its reflectance near 633 nm missed the measured one by 4 percentage points in the median, but by 19 to 28 in copper, TiN and AuAl₂, and in an earlier test by 38 in VN."}, "notes": ["The spectrum is that of independent particles, without local fields or spin–orbit coupling. The free electrons' damping isn't calculated, but taken as 0.1 eV. The transitions between bands are smeared by 0.1 eV, and their lifetimes, which would smooth peaks and dips, are left out.", "A reflectance is a flat surface's at normal incidence, and the colour is that of its mirror reflection in daylight. They and ε are means over polarisations. The film is free-standing and has that mean ε, and the sunlight is AM1.5G. The sphere is far smaller than the wavelength, and a value for a range is a mean over photon energy.", "r²SCAN puts the filled d bands of Cu too high, so any transitions from them begin too low, in a true metal by some tenths of an eV. These are the figures of the magnetic order that is given, and can change much with that order. The plasma energy and colour can be far off if the moments are false.", "The lowest plasmon is taken as the first energy at which ε₁ rises through zero with an ε₂ under 2, or under 5 if that zero is sharp.", "The remaining notes are on the crystal's structure and ground state.", "r²SCAN puts the magnetic metals Cr, Fe and Co too low in energy beside many of their compounds, so one that has been made can seem unstable, most of all where that element is among its competing phases.", "r²SCAN can give a metal moments that are too large, or that the real one lacks, and can choose the wrong order."], "values": {"unscreened_plasma_energy_of_free_electrons_eV": 6.52, "least_unscreened_plasma_energy_over_polarisations_eV": 6.45, "polarisation_of_plasmon_and_onset": "none, as they are those of the mean ε", "lowest_plasmon_eV": null, "interband_onset_eV": null, "reflectance_percent": {"450 nm": 51, "550 nm": 62, "633 nm": 64, "650 nm": 64}, "permittivity_at_633_nm": {"ε1": -9.2, "ε2": 21}, "interband_ε2": {"0.5 eV": 53, "0.75 eV": 43, "1 eV": 34, "1.25 eV": 24, "1.5 eV": 22, "2 eV": 20, "3 eV": 13, "5 eV": 7.0}, "plasmonic_quality_−ε1/ε2_at_633_nm": 0.43, "colour_CIELAB": {"L*": 83, "a*": -1, "b*": 9, "C*": 9}, "sunlight_absorbed_by_an_opaque_piece_percent": 33, "daylight_through_a_10_nm_film_percent": 25, "width_of_hyperbolic_range_eV": 0.0, "absorption_of_a_small_sphere_in_water_um2_per_um3": {"400 to 700 nm": 17, "700 to 1350 nm": 4.6}, "mean_interband_ε2_from_800_to_2500_nm": 34}, "structure": {"cell": {"a": 3.668, "c": 7.667}, "sites": [["Fe", "4d", 0, 0.5, 0.25], ["Pt", "2a", 0, 0, 0], ["Cu", "2b", 0, 0, 0.5]], "relaxed_in": "r²SCAN", "starting_structure": "a calculated one from the Alexandria database"}, "ground_state": {"method": "r²SCAN", "program": "dft", "energy_above_hull_meV_per_atom": 57, "magnetic_order": "ferromagnetic"}, "notes_on_the_results": {"notes": ["The free electrons' plasma energy is 6.52 eV (6.5 across c and 6.6 along c). The mean ε₁ first rises through zero at 10.41 eV, but with an ε₂ of 2.5 that is too damped to count as a plasmon. With such a loss a zero counts only if its width is under a fifth of its energy, and this one's width is more than that energy. The mean ε has no plasmon up to 24 eV.", "The mean ε₂ of the transitions between bands is already over 1 at 0.3 eV, the lowest energy that is looked at, so no onset is given.", "At 633 nm, depending on the polarisation, it reflects 66% across c and 60% along c, a contrast of 6 points.", "The absorption of a small sphere of it in water has no strong, clear peak between 0.5 and 5 eV, but rises to 76 μm² per μm³ by 5 eV. The sphere's plasmon needs ε₁ near −3.5 and a small ε₂.", "From 6.82 eV to 7.57 eV, ε₁ is negative for one polarisation and positive for another, and that is the widest of several such stretches. But to count as hyperbolic it has to be larger in size than ε₂ in both, and no such range is 0.05 eV wide. Within that stretch it comes nearest at 7.04 eV, where ε is −0.73 + 3.9i across c and 0.73 + 3.8i along c."]}, "run_times": {"this_property": ["r²SCAN single point with independent-particle optics (4 atoms, 3,888 k-points, 972-point k-mesh for the optics, 72 bands, k·p interpolation between the k-points, spin-polarised): 2.3 min on 4 vCPUs (Intel Xeon)."]}}